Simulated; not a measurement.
{"subject": "A step of wet etching: the Sc–O bond of Sc(OH)₂(H₂O)–OSc(OH)₂(H₂O), attacked in water by HCl, with 3 further water molecules", "context": "The cluster is a free molecule that stands for one site of Sc₂O₃, with no lattice to hold it. A metal starts with at most four neighbours here, fewer than it has in many solids, and so may react far more easily than its film. Its levels include its uptake of water, which is taken to be fast, so they aren't like for like with a nonmetal's. It can take up only the case's own few waters, which it shares with any second metal, so it may still have too few. The etchant is met in hydrochloric acid and the SC-2 clean. Clusters and etchants are crossed systematically, so this needn't be a workable etch, and one step's rate isn't a film's etch rate.", "cluster_smiles": "[OH][Sc]([OH])(<-[OH2])[O:2][Sc:1]([OH])([OH])<-[OH2]", "etchant_smiles": "[ClH:3]", "numbered_atoms": "1 is the centre, 2 leaves it, and 3 or an atom like it attacks. Protons on N, O, S and halogens are free to move, so the names are of the starting forms.", "total_charge": 0, "method": {"search": "A learned potential (OrbMol-v2), with a correction for the solvent that we fitted to DFT, searched at random for the complexes, intermediates and saddles, with protons passing directly or by way of the other molecules. It kept only paths on which the named etchant breaks the named bond, though a water may bind the centre too, and which leave the cluster's other bonds whole. So an attack by another of the molecules, on another bond or on a capping group may be faster. It also left out structures with a further bridge to a metal, which can be much lower. Most of that search ran on a quicker network that we taught to copy the potential, which then refined the lowest. A second search tried more of the waters on each metal, and other ways of sharing them and their protons, at the minima and saddles of the likelier paths, and a third did so again at those that then seemed to decide the barrier. DFT converged those that seemed clearly lower, and ωB97M-V chose among them. B3LYP-D4 binds each of a metal's ligands about 10 kJ/mol more weakly than ωB97M-V. That, and its liking for H₃O⁺, were then allowed for in choosing those forms, the paths and the side wells. All structures are closed shells, so no path by way of radicals, or of the solid's own electrons and holes, was searched.", "structures_and_vibrations": "B3LYP-D4 in PySCF, in a C-PCM continuum of water with SMD's radii (but at least 2 Å for metals), then converged the lowest candidates, followed each saddle downhill to both its ends by relaxations in short steps, and gave the vibrations, by differences of its forces. Its basis is def2-SVP on H to F, and def2-TZVP on heavier atoms without the main groups' f functions, with diffuse functions on N, chalcogens and halogens. Every structure, vibration and energy here is from DFT or beyond. ", "energies": "Final energies are single points by PySCF, in the def2-TZVPD basis with density fitting, in SMD's continuum of water at 25 °C, with SMD18's radii for Br and I and at least 2 Å for each metal. Elements past Kr have def2's scalar-relativistic core potentials, and there is no other relativity, no spin–orbit coupling and no counterpoise correction. The second continuum is C-PCM, with 1.2 times the van der Waals radii (1.32 Å for H, and at least 2.4 Å for metals) and no surface tensions. The values in a vacuum are on the same structures. There most ions with two or more negative charges don't bind their last electrons, which only the basis holds in. CCSD(T) is a composite estimate of its basis limit in a vacuum, with ωB97M-V's solvation energy added: Hartree–Fock in quadruple zeta, MP2's correlation extrapolated from triple and quadruple zeta (both by PySCF), and Psi4's DLPNO-CCSD(T) less its local MP2 in triple zeta, with its normal cut-offs, but for a tight one on pairs and looser ones on triples. The bases are jun-cc-pV(n+d)Z for H, B to F and Al to Cl, cc-pwCVnZ for the d block, and aug-cc-pwCVnZ less its highest diffuse shell for the heavier p block, with core potentials from Cu on. The d block's outer cores and the heavier p block's d shells are correlated, and other cores are frozen. On 14 small reactions of ours, the local approximation was 0.014 eV (0.6% of their mean size) from canonical CCSD(T) on average, and at most 0.04 eV (3%), and bound every complex a little too weakly. ωB97M-V was repeated in def2-QZVPPD, as a check of the basis. Psi4 repeated ωB97M-V as a second code, with PCMSolver's IEF-PCM on the same spheres, in the median of five tilings. It began from PySCF's orbitals in a small basis, and took from PySCF SMD's surface tensions and any core potentials' integrals.", "charges_and_bond_orders": "Charges, Wiberg's bond orders (both in intrinsic atomic orbitals) and frontier levels are ωB97M-V's in SMD. Atoms are numbered by their lines in that point's own structure, and angles are in degrees.", "free_energies": "A free energy adds to each method's energy the zero-point and thermal terms of a rigid rotor and harmonic oscillator, with Grimme's free-rotor entropy for soft modes, at 1 mol/L. Each state is the lowest arrangement that was found for it, with no symmetry number or entropy of conformers, so values are for one bond. Changes of conformer and of hydrogen bonds, the moves of protons away from an intermediate's centre or within the reactants' and products' complexes, and a metal's uptake of water are all taken to be fast.", "barriers_and_rates": "The barrier is the largest rise in free energy along the path, from the separate reactants, their complex, or any intermediate that is reached before that rise's top. B3LYP-D4, with estimated thermal terms, judges which minima off the path are so reached. But where such a minimum seemed deep enough to raise the barrier, and its way in lay within about 30 kJ/mol of that top, ωB97M-V at 25 °C settles it for all methods. Every method's barrier is along the path that is lowest by ωB97M-V, which needn't be its own lowest. Rates are Eyring's, with no tunnelling or recrossing. The continuum is that of pure water at 25 °C at every temperature, which is a rough stand-in for a hot or concentrated bath, and its own entropy is counted in the energy. Bringing molecules together costs a gas's entropy here, so a barrier from the separate reactants probably grows too fast with temperature, by roughly 15 kJ/mol in 100 K, and these rates give no reliable activation energy."}, "known_errors": "These calculations missed their check against measurements, in every method. On 31 measured rates of molecules in water, ωB97M-V's barriers are 13 kJ/mol (17%) off on average, which is over a hundredfold in rate. It orders 49 of 53 clearly different pairs of molecules' rates rightly, but its differences are about as far off as the measured ones are large. Against 19 etch rates of Si, Ge and their compounds, each taken as one site's barrier, it's 27 kJ/mol (30%) off, and orders only 16 of 21 clear pairs rightly, so it doesn't predict selectivities. Its 22 activation energies are 30 kJ/mol (51%) too low on average. No molecule tested an oxidation, fluoride's attack on Si, or any bond of Si or Ge but Si–O, and nothing tested HfO₂, ZrO₂, a low-k film or any III–V compound but AlN. For metals, ωB97M-V's barriers are 15 kJ/mol (29%) too low on average for eight exchanges on dissolved Al and Ga. Against nine etch rates of metals' oxides they are 44 (54%) too low, and order only 8 of 14 clear pairs rightly. In our own tests, three new searches in place of the one, with an earlier and less thorough way of following them up, moved 102 barriers by 4 kJ/mol (6%) on average, 13 of them by over 10, and by at most 26. Converging and vibrating the structures again in a triple-zeta basis on every atom moved 21 smaller cases' barriers by 1.2 kJ/mol (1.4%) on average, and by at most 4. The forces leave out the grid's response. Adding it, on a finer grid, moved 34 structures' free energies by 0.3 kJ/mol on average (0.4% of a typical barrier), and by at most 3.", "separate_reactants": {"about": "The zero of every level is the cluster alone at 1 mol/L, and the etchant together with its waters at 1 mol/L, each in the continuum. That leaves out the coming together of Cl⁻ and H₃O⁺ from a dilute bath, whose free energy is +22 kJ/mol by ωB97M-V at 1 mol/L, from three waters round each. The cluster's form has OH(Sc) and OH(Sc)(Sc) in place of the named form's O(Sc)(Sc) and OH₂(Sc), since none was found that is clearly lower by ωB97M-V. Its metal has taken up no more water there, so the other levels include any that it then binds.", "cluster": {"centre": "Sc6", "centre's_charge": 1.46, "centre's_neighbours": [{"atoms": "Sc6–O5", "group": "OH(Sc), which leaves", "length_ang": 2.069, "bond_order": 0.47, "charge": -0.84, "hydrogen_bonds_accepted": 0}, {"atoms": "Sc6–O7", "group": "OH", "length_ang": 1.958, "bond_order": 0.78, "charge": -0.93, "hydrogen_bonds_accepted": 0, "angle_from_the_leaving_atom": 110}, {"atoms": "Sc6–O8", "group": "OH", "length_ang": 1.951, "bond_order": 0.78, "charge": -0.93, "hydrogen_bonds_accepted": 0, "angle_from_the_leaving_atom": 111}, {"atoms": "Sc6–O9", "group": "OH", "length_ang": 2.017, "bond_order": 0.59, "charge": -0.88, "hydrogen_bonds_accepted": 1, "angle_from_the_leaving_atom": 100}], "highest_filled_eV": -10.714, "lowest_empty_eV": 0.479, "imaginary_modes_counted_as_real_per_cm": ["23i"]}, "etchant_with_its_waters": {"molecules": "Cl⁻ + H₃O⁺ + 2 H₂O", "highest_filled_eV": -9.665}}, "mechanism": "binding first: the metal takes a new group, beside its waters or in place of one, and the bond breaks afterwards", "lowest_path_found": [{"point": "the reactants' complex", "molecules": "Sc₂H₁₅O₁₀⁺ + Cl⁻", "free_energy_at_25_C_kJ_per_mol": {"ωB97M-V": -127.9, "PBE0-D3(BJ)": -104.7, "r²SCAN-D4": -115.7, "LC-ωPBE-D3(BJ)": -116.3, "ωB97M-V in C-PCM": -154.5}, "energy_without_thermal_terms_by_ωB97M-V_kJ_per_mol": -208.5, "centre": "Sc6", "centre's_charge": 1.35, "centre's_neighbours": [{"atoms": "Sc6–O5", "group": "OH(Sc), which leaves", "length_ang": 2.108, "bond_order": 0.46, "charge": -0.84, "hydrogen_bonds_accepted": 0}, {"atoms": "Sc6–O7", "group": "OH", "length_ang": 2.023, "bond_order": 0.62, "charge": -0.86, "hydrogen_bonds_accepted": 1, "angle_from_the_leaving_atom": 90}, {"atoms": "Sc6–O8", "group": "OH₂", "length_ang": 2.271, "bond_order": 0.27, "charge": -0.75, "hydrogen_bonds_accepted": 0, "angle_from_the_leaving_atom": 89}, {"atoms": "Sc6–O9", "group": "OH", "length_ang": 1.971, "bond_order": 0.78, "charge": -0.91, "hydrogen_bonds_accepted": 0, "angle_from_the_leaving_atom": 101}, {"atoms": "Sc6–O12", "group": "OH₂", "length_ang": 2.262, "bond_order": 0.29, "charge": -0.72, "hydrogen_bonds_accepted": 0, "angle_from_the_leaving_atom": 89}, {"atoms": "Sc6–O13", "group": "OH₂", "length_ang": 2.245, "bond_order": 0.3, "charge": -0.7, "hydrogen_bonds_accepted": 0, "angle_from_the_leaving_atom": 167}]}, {"point": "saddle 1", "what": "Between the two ends of its descents, Sc6–Cl10 forms.", "unstable_mode_per_cm": "86i", "that_mode_mostly_changes": ["Sc6–Cl10"], "free_energy_at_25_C_kJ_per_mol": {"ωB97M-V": -99.3, "PBE0-D3(BJ)": -72.2, "r²SCAN-D4": -87.1, "LC-ωPBE-D3(BJ)": -85.7, "ωB97M-V in C-PCM": -126.1}, "energy_without_thermal_terms_by_ωB97M-V_kJ_per_mol": -184.9, "centre": "Sc6", "centre's_charge": 1.38, "centre's_neighbours": [{"atoms": "Sc6–O5", "group": "OH(Sc), which leaves", "length_ang": 2.102, "bond_order": 0.44, "charge": -0.84, "hydrogen_bonds_accepted": 0}, {"atoms": "Sc6–O7", "group": "OH₂", "length_ang": 2.168, "bond_order": 0.38, "charge": -0.73, "hydrogen_bonds_accepted": 0, "angle_from_the_leaving_atom": 79}, {"atoms": "Sc6–O8", "group": "OH", "length_ang": 2.003, "bond_order": 0.63, "charge": -0.9, "hydrogen_bonds_accepted": 1, "angle_from_the_leaving_atom": 107}, {"atoms": "Sc6–O9", "group": "OH", "length_ang": 1.971, "bond_order": 0.79, "charge": -0.91, "hydrogen_bonds_accepted": 0, "angle_from_the_leaving_atom": 149}, {"atoms": "Sc6–Cl10", "group": "Cl", "length_ang": 3.214, "bond_order": 0.19, "charge": -0.71, "hydrogen_bonds_accepted": 2, "angle_from_the_leaving_atom": 78}, {"atoms": "Sc6–O12", "group": "OH₂", "length_ang": 2.262, "bond_order": 0.28, "charge": -0.72, "hydrogen_bonds_accepted": 0, "angle_from_the_leaving_atom": 81}]}, {"point": "intermediate 1", "what": "an intermediate with the bond whole, and a new group other than water on the metal", "molecules": "Sc₂H₁₅O₁₀Cl", "free_energy_at_25_C_kJ_per_mol": {"ωB97M-V": -140.7, "PBE0-D3(BJ)": -106.8, "r²SCAN-D4": -123.4, "LC-ωPBE-D3(BJ)": -126.3, "ωB97M-V in C-PCM": -173.9}, "energy_without_thermal_terms_by_ωB97M-V_kJ_per_mol": -211.6, "centre": "Sc6", "centre's_charge": 1.23, "centre's_neighbours": [{"atoms": "Sc6–O5", "group": "OH(Sc), which leaves", "length_ang": 2.119, "bond_order": 0.43, "charge": -0.83, "hydrogen_bonds_accepted": 0}, {"atoms": "Sc6–O8", "group": "OH", "length_ang": 2.037, "bond_order": 0.59, "charge": -0.87, "hydrogen_bonds_accepted": 1, "angle_from_the_leaving_atom": 90}, {"atoms": "Sc6–O9", "group": "OH", "length_ang": 1.985, "bond_order": 0.75, "charge": -0.93, "hydrogen_bonds_accepted": 0, "angle_from_the_leaving_atom": 95}, {"atoms": "Sc6–Cl10", "group": "Cl", "length_ang": 2.545, "bond_order": 0.59, "charge": -0.63, "hydrogen_bonds_accepted": 0, "angle_from_the_leaving_atom": 165}, {"atoms": "Sc6–O11", "group": "OH₂", "length_ang": 2.299, "bond_order": 0.26, "charge": -0.71, "hydrogen_bonds_accepted": 0, "angle_from_the_leaving_atom": 88}, {"atoms": "Sc6–O12", "group": "OH₂", "length_ang": 2.242, "bond_order": 0.29, "charge": -0.75, "hydrogen_bonds_accepted": 0, "angle_from_the_leaving_atom": 81}]}, {"point": "saddle 2", "what": "Between the two ends of its descents, Sc6–O5 breaks.", "unstable_mode_per_cm": "76i", "that_mode_mostly_changes": ["O5–Sc6"], "free_energy_at_25_C_kJ_per_mol": {"ωB97M-V": -92.3, "PBE0-D3(BJ)": -69.0, "r²SCAN-D4": -83.9, "LC-ωPBE-D3(BJ)": -82.8, "ωB97M-V in C-PCM": -125.8}, "energy_without_thermal_terms_by_ωB97M-V_kJ_per_mol": -165.9, "centre": "Sc6", "centre's_charge": 1.29, "centre's_neighbours": [{"atoms": "Sc6–O5", "group": "OH(Sc), which leaves", "length_ang": 3.083, "bond_order": 0.07, "charge": -0.84, "hydrogen_bonds_accepted": 1}, {"atoms": "Sc6–O8", "group": "OH", "length_ang": 2.012, "bond_order": 0.61, "charge": -0.89, "hydrogen_bonds_accepted": 1, "angle_from_the_leaving_atom": 83}, {"atoms": "Sc6–O9", "group": "OH", "length_ang": 1.943, "bond_order": 0.84, "charge": -0.89, "hydrogen_bonds_accepted": 0, "angle_from_the_leaving_atom": 165}, {"atoms": "Sc6–Cl10", "group": "Cl", "length_ang": 2.483, "bond_order": 0.67, "charge": -0.59, "hydrogen_bonds_accepted": 0, "angle_from_the_leaving_atom": 86}, {"atoms": "Sc6–O12", "group": "OH₂", "length_ang": 2.177, "bond_order": 0.34, "charge": -0.75, "hydrogen_bonds_accepted": 0, "angle_from_the_leaving_atom": 81}, {"atoms": "Sc6–O13", "group": "OH₂", "length_ang": 2.198, "bond_order": 0.32, "charge": -0.77, "hydrogen_bonds_accepted": 0, "angle_from_the_leaving_atom": 53}]}, {"point": "the products' complex", "molecules": "ScH₈O₅Cl + ScH₇O₅", "free_energy_at_25_C_kJ_per_mol": {"ωB97M-V": -103.5, "PBE0-D3(BJ)": -80.9, "r²SCAN-D4": -92.5, "LC-ωPBE-D3(BJ)": -93.9, "ωB97M-V in C-PCM": -139.2}, "energy_without_thermal_terms_by_ωB97M-V_kJ_per_mol": -171.3, "centre": "Sc6", "centre's_charge": 1.24, "centre's_neighbours": [{"atoms": "Sc6–O5", "group": "OH₂(Sc), which leaves", "length_ang": 6.191, "bond_order": 0, "charge": -0.7, "hydrogen_bonds_accepted": 0}, {"atoms": "Sc6–O7", "group": "OH", "length_ang": 1.976, "bond_order": 0.76, "charge": -0.93, "hydrogen_bonds_accepted": 0}, {"atoms": "Sc6–O8", "group": "OH₂", "length_ang": 2.181, "bond_order": 0.34, "charge": -0.73, "hydrogen_bonds_accepted": 0}, {"atoms": "Sc6–O9", "group": "OH", "length_ang": 2.022, "bond_order": 0.62, "charge": -0.85, "hydrogen_bonds_accepted": 1}, {"atoms": "Sc6–Cl10", "group": "Cl", "length_ang": 2.512, "bond_order": 0.63, "charge": -0.61, "hydrogen_bonds_accepted": 0}, {"atoms": "Sc6–O11", "group": "OH₂", "length_ang": 2.229, "bond_order": 0.31, "charge": -0.75, "hydrogen_bonds_accepted": 0}, {"atoms": "Sc6–O12", "group": "OH₂", "length_ang": 2.295, "bond_order": 0.26, "charge": -0.71, "hydrogen_bonds_accepted": 0}]}], "barrier": {"at_25_C_kJ_per_mol": {"ωB97M-V": 48.4, "PBE0-D3(BJ)": 37.8, "r²SCAN-D4": 39.6, "LC-ωPBE-D3(BJ)": 43.4, "ωB97M-V in C-PCM": 48.2}, "range_over_the_methods_kJ_per_mol": 10.6, "that_range_as_percent_of_ωB97M-V's_barrier": 22, "by_ωB97M-V_it_runs": "from intermediate 1 to saddle 2", "its_parts_by_ωB97M-V_kJ_per_mol": {"energy_in_a_vacuum": 22.8, "the_continuum": 22.9, "zero_point_energy": -1.5, "thermal_enthalpy": -4.2, "minus_T_times_entropy": 8.4}, "the_same_rise_by_the_structures'_B3LYP-D4_kJ_per_mol": 39.9, "the_same_rise_in_repeats_kJ_per_mol": {"ωB97M-V/def2-QZVPPD": 49.3, "ωB97M-V by Psi4": 48.4}}, "rates": [{"celsius": 25, "barrier_by_ωB97M-V_kJ_per_mol": 48.4, "log10_of_the_rate_per_second_with_1_mol_per_L_of_etchant_with_its_parts_together": {"ωB97M-V": 4.3, "PBE0-D3(BJ)": 6.2, "r²SCAN-D4": 5.9, "LC-ωPBE-D3(BJ)": 5.2, "ωB97M-V in C-PCM": 4.4}}, {"celsius": 80, "barrier_by_ωB97M-V_kJ_per_mol": 50.0, "log10_of_the_rate_per_second_with_1_mol_per_L_of_etchant_with_its_parts_together": {"ωB97M-V": 5.5, "PBE0-D3(BJ)": 7.0, "r²SCAN-D4": 6.8, "LC-ωPBE-D3(BJ)": 6.2, "ωB97M-V in C-PCM": 5.5}}], "net_reaction": {"about": "That bond's reaction with the neutral reagent, between separate molecules in the continuum with no explicit water, each at 1 mol/L but for water, which is pure. The form of [OH][Sc]([OH])(<-[OH2])[O][Sc]([OH])([OH])<-[OH2] that is used has OH(Sc) and OH(Sc)(Sc) in place of the named form's O(Sc)(Sc) and OH₂(Sc), since none was found that is clearly lower by ωB97M-V. Against eight measured equilibria, ωB97M-V's net reactions are 28 kJ/mol (109%) too favourable for the four in which HF replaces a borate's OH, and 6 (47%) off on average for the rest.", "smiles": "Cl + [OH][Sc]([OH])(<-[OH2])[O][Sc]([OH])([OH])<-[OH2] >> [OH][Sc]([OH])(<-[OH2])[Cl] + [OH][Sc]([OH])([OH])<-[OH2]", "free_energy_at_25_C_kJ_per_mol": {"ωB97M-V": -35.3, "PBE0-D3(BJ)": -31.6, "r²SCAN-D4": -31.9, "LC-ωPBE-D3(BJ)": -29.6, "CCSD(T)": -35.0, "ωB97M-V in C-PCM": -28.6}, "energy_without_thermal_terms_by_ωB97M-V_kJ_per_mol": -23.8}, "other_saddles_or_held_points": {"about": "These are the structures' own B3LYP-D4 energies, with no thermal terms, above the reactants' complex. None is on the paths above.", "list": [{"between": ["the products' complex", "an intermediate with the bond whole, and a new group other than water on the metal"], "is_a_saddle": true, "energy_kJ_per_mol": 50.8, "changing_bonds_ang": ["O–Sc 2.66"]}, {"between": ["intermediate 1", "an intermediate with the bond whole, and a new group other than water on the metal"], "is_a_saddle": true, "energy_kJ_per_mol": 52.1, "changing_bonds_ang": ["O–H 1.04", "O–H 1.17", "O–H 1.25", "O–H 1.50"]}, {"between": ["the reactants' complex", "the products' complex"], "is_a_saddle": true, "energy_kJ_per_mol": 76.9, "changing_bonds_ang": ["O–Sc 2.85"]}]}, "starts_in_the_search": 10397, "doubts": ["Some of these results are doubtful; see the notes after them."], "series": ["M(OH)₂(H₂O)–OM(OH)₂(H₂O), in which what changes is the element M", "Sc(OH)₂(H₂O)–OSc(OH)₂(H₂O) with each etchant"], "structures_ang": {"the separate cluster": ["O -1.717 0.065 -2.332", "Sc -1.413 0.875 -0.599", "O -2.883 1.906 0.095", "O 0.380 2.009 -0.676", "O -0.789 -0.572 0.709", "Sc 1.168 -1.219 0.883", "O 1.619 -1.503 2.767", "O 1.475 -2.840 -0.157", "O 2.131 0.388 0.133", "H -2.370 0.312 -3.000", "H -3.720 2.187 -0.300", "H 0.440 2.872 -0.238", "H 1.185 1.424 -0.358", "H 1.774 -2.362 3.184", "H 1.221 -3.002 -1.076", "H -1.407 -0.846 1.405", "H 2.907 0.306 -0.440"], "the reactants' complex": ["O -2.506 0.589 -1.400", "Sc -2.108 -0.242 0.587", "O -3.871 0.159 1.321", "O -1.614 -1.949 -0.318", "O -0.482 1.044 0.645", "Sc 1.157 0.860 -0.666", "O -0.115 0.851 -2.238", "O 0.993 -1.396 -0.463", "O 1.819 2.715 -0.722", "Cl 1.564 -1.995 2.612", "O -1.350 -0.980 2.526", "O 2.492 0.546 1.133", "O 2.904 0.187 -1.906", "H -2.960 1.445 -1.431", "H -4.732 -0.172 1.031", "H -2.019 -2.207 -1.158", "H 1.278 -1.737 0.415", "H 0.088 0.432 -3.086", "H 0.032 -1.680 -0.518", "H 2.535 3.072 -0.179", "H 3.286 0.799 -2.555", "H -0.263 1.431 1.505", "H -0.415 -1.319 2.578", "H -1.895 -1.606 3.029", "H 2.634 1.315 1.706", "H -1.584 0.725 -1.843", "H 2.256 -0.208 1.732", "H 2.873 -0.682 -2.337"], "saddle 1": ["O -0.765 -1.065 2.171", "Sc -1.643 -0.255 0.233", "O -0.380 -1.950 -0.522", "O -3.028 0.739 1.215", "O -0.081 1.133 0.338", "Sc 1.764 0.930 -0.648", "O 0.425 1.232 -2.327", "O 1.986 -1.012 -1.087", "O 3.255 1.763 -1.633", "Cl 2.325 -0.591 2.127", "O -1.888 0.328 -1.702", "O 2.431 2.226 1.082", "O -3.086 -1.981 0.199", "H 0.218 -0.933 2.208", "H -0.261 -2.695 0.087", "H -3.504 0.465 2.010", "H 2.541 -1.491 -0.451", "H 0.716 0.968 -3.213", "H 0.555 -1.646 -0.775", "H 3.540 2.685 -1.576", "H -4.039 -1.811 0.263", "H -0.035 1.576 1.197", "H -2.264 -0.286 -2.349", "H -0.525 0.861 -2.179", "H 2.531 1.560 1.801", "H -1.112 -0.664 2.983", "H 3.305 2.633 0.969", "H -2.981 -2.720 -0.421"], "intermediate 1": ["O -1.201 -0.842 -1.629", "Sc 0.031 -1.640 0.026", "O 1.710 -1.183 -1.010", "O 0.720 -2.781 1.474", "O -0.015 0.223 0.958", "Sc 0.026 2.193 0.178", "O -2.069 -2.012 0.891", "O -1.310 1.662 -1.265", "O -1.235 2.933 1.520", "Cl 0.601 4.338 -1.064", "O 1.659 2.697 1.716", "O 1.847 1.381 -0.847", "O -0.386 -3.532 -1.161", "H -2.087 -1.201 -1.785", "H 2.550 -1.606 -0.782", "H -1.300 0.185 -1.544", "H -2.120 -2.163 1.848", "H -2.750 -1.348 0.696", "H -1.386 2.200 -2.066", "H 1.529 3.488 2.263", "H -0.974 3.295 2.378", "H -0.480 0.214 1.808", "H 0.396 -3.635 1.791", "H 2.568 2.756 1.382", "H 1.858 0.366 -0.961", "H 2.079 1.771 -1.702", "H -0.449 -3.463 -2.127", "H 0.188 -4.296 -0.987"], "saddle 2": ["O -0.359 -0.848 -1.577", "Sc 0.102 -1.556 0.477", "O 1.927 -0.660 0.355", "O 0.343 -2.717 2.063", "O -0.779 0.074 1.317", "Sc -0.177 2.708 -0.167", "O -2.008 -2.424 0.215", "O -0.850 1.664 -1.751", "O 0.511 4.441 -0.709", "Cl -2.446 3.408 0.558", "O 0.746 -3.365 -0.770", "O 1.748 1.729 -0.439", "O 0.304 2.239 1.926", "H 0.212 -1.099 -2.317", "H 2.571 -0.772 1.067", "H -1.749 1.820 -2.073", "H -2.187 -3.298 0.598", "H -2.374 -2.451 -0.683", "H -0.559 0.152 -1.681", "H 1.119 -3.219 -1.654", "H -0.016 5.188 -1.025", "H -1.731 0.075 1.490", "H 0.638 -3.637 2.061", "H 1.343 -3.994 -0.335", "H 1.860 0.747 -0.106", "H 2.103 1.753 -1.341", "H -0.132 1.300 1.886", "H -0.159 2.741 2.614"], "the products' complex": ["O -0.178 -1.699 1.419", "Sc -0.975 -2.184 -0.363", "O -0.145 -1.224 -1.923", "O -2.415 -0.588 -0.205", "O 0.590 -3.804 -0.436", "Sc 0.301 2.349 0.180", "O 0.655 3.791 -1.122", "O 1.181 0.810 -1.090", "O -1.540 1.761 -0.414", "Cl -0.372 3.892 2.045", "O 0.309 0.798 1.781", "O 2.495 2.492 0.839", "O -2.318 -3.590 -0.652", "H 0.448 -2.273 1.882", "H 0.288 -1.678 -2.659", "H 2.088 0.525 -0.907", "H 0.562 4.734 -0.931", "H 0.125 -0.200 1.650", "H 0.672 -0.006 -1.443", "H -0.070 1.046 2.636", "H -1.967 2.222 -1.150", "H 0.549 -4.440 -1.169", "H -3.074 -0.610 0.505", "H -2.078 0.397 -0.285", "H 2.916 3.364 0.773", "H 2.714 2.160 1.724", "H 1.523 -3.547 -0.362", "H -2.288 -4.499 -0.324"]}, "notes_on_the_results": {"doubts": ["For the separate cluster: Psi4's energy in water changes by 0.16 eV on another tiling of its cavity."]}, "run_times": ["search by a learned potential (OrbMol-v2) plus a model of solvation (28 atoms): 762 s on 32 vCPUs (AMD EPYC).", "convergence of saddles, with the descents to their ends, by B3LYP-D4 in C-PCM water, in PySCF, 10 runs (28 atoms): 454 to 1,358 s each on 16 vCPUs (AMD EPYC, Intel Xeon).", "relaxation of the lowest candidates by B3LYP-D4 in C-PCM water, in PySCF, 7 runs (28 atoms): 222 to 804 s each on 16 vCPUs (AMD EPYC, Intel Xeon).", "search by a learned potential (OrbMol-v2) plus a model of solvation, 8 runs (11 to 28 atoms): 74 to 1,327 s each on 16 vCPUs (AMD EPYC, Intel Xeon).", "vibrations by B3LYP-D4 in C-PCM water, in PySCF, 6 runs (28 atoms): 931 to 1,279 s each on 32 vCPUs (AMD EPYC).", "def2-TZVPD single points in PySCF, in four functionals in SMD water, and in ωB97M-V also in C-PCM and a vacuum, 13 runs (28 atoms): 852 to 1,271 s each on 8 vCPUs (AMD EPYC, Intel Xeon).", "relaxation of the lowest candidates by B3LYP-D4 in C-PCM water, in PySCF, 2 runs (17 atoms): 308 to 338 s each on 8 vCPUs (AMD EPYC).", "vibrations by B3LYP-D4 in C-PCM water, in PySCF, 2 runs (17 atoms): 398 to 406 s each on 16 vCPUs (AMD EPYC).", "def2-TZVPD single points in PySCF, in four functionals in SMD water, and in ωB97M-V also in C-PCM and a vacuum, 6 runs (2 to 17 atoms): 9 to 538 s each on 4 vCPUs (AMD EPYC).", "relaxation of the lowest candidates by B3LYP-D4 in C-PCM water, in PySCF, 4 runs (2 to 11 atoms): 16 to 324 s each on 4 vCPUs (AMD EPYC, Intel Xeon).", "vibrations by B3LYP-D4 in C-PCM water, in PySCF, 4 runs (2 to 11 atoms): 7 to 170 s each on 4 vCPUs (AMD EPYC).", "search by a learned potential (OrbMol-v2) plus a model of solvation, 3 runs (2 to 10 atoms): 9 to 258 s each on 4 vCPUs (AMD EPYC).", "ωB97M-V/def2-QZVPPD single point in SMD water, in PySCF, 5 runs (28 atoms): 245 to 771 s each on 32 vCPUs (AMD EPYC, Intel Xeon).", "ωB97M-V/def2-QZVPPD single point in SMD water, in PySCF (17 atoms): 236 s on 8 vCPUs (AMD EPYC).", "ωB97M-V/def2-QZVPPD single point in SMD water, in PySCF (11 atoms): 63 s on 4 vCPUs (Intel Xeon)."]}